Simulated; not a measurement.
{"formula": "Ba3Hf2O7", "space_group": "I4/mmm", "property": "point defect", "of": {"defect": "K on Ba's site", "site": ["Ba", "4e", 0, 0, 0.1861]}, "method": {"name": "HSE06 supercell at one k-point, with the atoms held where r²SCAN left them after a search in PBEsol, and corrected for its size", "program": "VASP 6.6.1, with our DFT code for the band gap and the permittivities, and pydefect 0.10.1 for the correction", "known_error": "Only two deep acceptors' levels were checked, which were 0.06 and 0.13 eV deeper than measured; it binds localised holes less deeply than our study in r²SCAN, by up to 2 eV in the widest gaps."}, "notes": ["Charges from +1 to −1 were calculated, in a supercell of 108 atoms whose images lie 12.5 Å apart. There, at one mean-value k-point, away from Γ, VASP relaxed eleven defect structures with PBEsol, and then, with r²SCAN, the best at each charge that the defect held. A relaxation stops, often at its first step in the second functional, once it is predicted to gain under 4 meV more in the first or 8 meV in the second, and that gain is counted. One that runs out of steps may have up to 50 meV left. The size correction (after Kumagai and Oba) uses a static permittivity of 22 to 34 by axis. Of two sites it is on the one that is lowest at a charge of −1, by 0.24 eV in PBEsol. Its other charges were started only there, and on another site its levels may differ.", "This K has no valence electron left to give once the defect's charge is −1, so at +1 the further holes are on the host's atoms. Only the nearest neighbours are listed, so longer bonds may be left out.", "The remaining notes are on the crystal's structure and ground state.", "The gap in r²SCAN is typically 20 to 30% too narrow, by our tests."], "caution": "Some of these results are doubtful; see the notes after them.", "values": {"host_band_gap_eV": 5.19, "stable_charges": [1, -1], "further_charges_may_be_stable": true, "transition_levels": [{"charges": "+1/-1", "above_valence_band_eV": 0.59, "below_conduction_band_eV": 4.6}]}, "structure": {"cell": {"a": 4.174, "c": 21.815}, "sites": [["Ba", "2a", 0, 0, 0], ["Ba", "4e", 0, 0, 0.1861], ["Hf", "4e", 0, 0, 0.4032], ["O", "2b", 0, 0, 0.5], ["O", "4e", 0, 0, 0.3078], ["O", "8g", 0, 0.5, 0.0958]], "relaxed_in": "r²SCAN", "starting_structure": "a calculated one from the Materials Project"}, "ground_state": {"method": "r²SCAN", "program": "our DFT code", "energy_above_hull_meV_per_atom": 0, "magnetic_order": "none"}, "notes_on_the_results": {"notes": ["VASP then ran HSE06 on three of the defect's structures and on the perfect cell, with the atoms held. Those are the states that were stable in r²SCAN or might become so, and the hybrid hasn't tested any other charge. The valence-band top is the perfect cell's highest level, moved by r²SCAN's step from its k-point to the true top, and the gap of 5.2 eV is HSE06's by our DFT code. These values leave out spin–orbit coupling, which narrows the ground state's gap by 0.04 eV.", "As the Fermi level rises through the gap, the defect's charge goes from +1 to −1. (+1/−1) lies 0.59 eV above the valence-band top and 4.60 eV below the conduction-band bottom. It takes more than one electron at once, but there the charge 0 lies 0.09 eV higher, so near that a negative U isn't shown.", "Counting from the valence-band top, the study from r²SCAN's energies, in the same gap, has (+1/0) unsettled at 0.14 eV; (0/−1) at 0.79 eV. That study's energy at a charge of 0 isn't plain r²SCAN's, whose self-interaction tends to spread a carrier. The trapped hole's energy is taken from its orbital, as calculated in the same structure without that carrier.", "At a charge of −1, it has 9 O at 2.71 to 3.09 Å, where Ba had 9 O at 2.66 to 2.95 Å. At a charge of +1, it has 9 O at 2.85 to 3.27 Å and 1 Hf at 3.47 Å, where Ba had 9 O at 2.66 to 2.95 Å and 1 Hf at 3.54 Å, and one O atom has moved 1.1 Å off its site, and two O have formed a bond of 1.54 Å.", "At a charge of +1, HSE06 leaves a force of 0.9 eV/Å, net of any in the perfect cell, on an atom, so that state might gain up to some tenths of an eV by relaxing. With self-interaction taken out, the study in r²SCAN traps a hole 0.79 eV from the valence-band top, at a charge of 0. Methods can differ by half an eV or more on such a carrier, even on one structure.", "HSE06 often makes so wide a gap too narrow, by a few tenths of an eV or, in the widest, by over 2 eV, so levels may lie further from one edge or both than is given, and one just inside the true gap may be missed."]}, "run_times": {"this_property": ["Our DFT code, r²SCAN single point (12 atoms, 64 k-points): 14 s on 4 vCPUs (AMD EPYC 7R43).", "Our DFT code, HSE06 single point with band energies (12 atoms, 25 k-points, bands at 5 k-points): 24 s on 16 vCPUs (AMD EPYC).", "Our DFT code, r²SCAN single point with band energies (12 atoms, 147 k-points, bands at 4 k-points): 14 s on 4 vCPUs (Intel Xeon Platinum 8488C).", "Our DFT code, r²SCAN DFPT Γ-point phonons, permittivity and Born charges with their ground state (12 atoms, 64 k-points, further k-points of its own for the field's response): 27 s on 16 vCPUs (Intel Xeon).", "pydefect, finite-size charge corrections, 20 runs: 2 to 4 s each on 4 vCPUs, summing to 49 s.", "Its runs, timed or not, include those on the perfect crystal, and the semilocal search for the defect's structures."]}}